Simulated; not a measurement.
{"material": "amorphous Si₀.₇Zn₀.₃O₁.₇ on 3C-SiC", "family": "amorphous insulators on silicon, germanium and other cubic channels", "design": {"channel": "3C-SiC", "host": "Si", "guest": "Zn", "share": 0.3, "nitrogen": 0}, "what": "one periodic stack of amorphous Si₀.₇Zn₀.₃O₁.₇ and 3C-SiC(001), with two interfaces", "formula": "Zn11C60O81Si95", "method": "A stack is periodic, with two abrupt interfaces on 3C-SiC(001), and has no native oxide, interlayer, hydrogen or fixed charge. Both of the channel's faces end in Si. The insulator has just enough extra anions to take the electrons of the faces' cut bonds. The insulator was melted and quenched between the faces by the learned potential PET-MAD, with every mass set to 25 u, under restraints that keep the channel whole, its back bonds free of anions, the anions apart and the film unpolarised. Then r²SCAN relaxed it for up to about eight steps at one k-point, with the channel's inner planes held, and lined up the two sides by the potentials at their atoms. The insulator's edges are medians over 6 cells of the glass alone, which PET-MAD quenched and r²SCAN relaxed. They are from PBE0 with 1/ε∞ of exact exchange, in one snapshot of PET-MAD's zero-point and 300 K vibrations. The channel's edges are HSE06's at r²SCAN's lattice, with the valence edge raised as spin–orbit coupling raises r²SCAN's. The code is our DFT code, but for the channel's lattice and spin–orbit shift and the glass's ε∞, which are VASP's.", "check_against_measurements": {"summary": "This method failed its check, against internal photoemission from one group on 12 channels and photoemission from seven groups on silicon. Between channels, a change in the insulator's conduction edge over the channel's valence edge was 0.68 eV off (root mean square), where 0.5 was allowed and predicting no change gives 0.70. A change of insulator was 0.69 eV off for electrons, against 0.64, and 0.87 for holes, against 0.92. Without silica, both were about twice as far off as predicting no change. Against internal photoemission, the conduction edges of insulators other than silica lay 0.5 eV too low on silicon, on average, and 0.5 eV too high on germanium. Barriers for holes were 0.7 eV too high on average, and Al₂O₃'s and HfO₂'s on silicon 0.9 to 2.3 eV too high. Nine of the alloy channels weren't compared, SiGe among them. The channel's gap, which the barrier for electrons subtracts, is unchecked, as are the density, the permittivity and the bonds.", "properties": {}}, "caveats": ["The potential feels no long-range field, and it sets where the ions near the interface end up, and so the interface's dipole. Melting eight pairs again in r²SCAN moved their mean barriers by up to 0.7 eV, and the standard errors leave that out.", "A stack has a gap if r²SCAN gives it over 0.3 eV at its one k-point. The others are averaged in, and the mean is unsound if they are the majority.", "By our own rule, a cell is partly crystallised if its cations' strongest Bragg peak is over half a perfect crystal's. Glassy ones have 0.15 to 0.4 of it, and some lie between.", "The hybrid's gaps of these glasses can miss those of real films by about 2 eV either way. Silica's is 9.9 eV against a measured 8.9 (Afanas'ev and Stesmans, 2000)."], "against_photoemission": "This very pair wasn't compared. In the check's SiO₂ on 3C-SiC, the insulator's conduction edge over the channel's valence edge is within 0.1 eV of one group's measured value, and the barrier for holes is 1.09 eV above what follows from that group's gap of the insulator. This design may miss by another amount.", "this_stack": {"electron_barrier_ev": 3.369, "hole_barrier_ev": 2.01, "r2scan_gap_at_one_k_point_ev": 1.943}, "mean_of_all_stacks": {"electron_barrier_ev": 2.589, "hole_barrier_ev": 2.79, "percent_with_a_gap": 100.0}, "partly_crystallised": false, "strongest_bragg_peak_of_the_cations": 0.397, "mean_atom_of_the_channel_faces": {"bonds_to_insulator_anions": 2.0, "bonds_to_insulator_cations": 0.0, "bonds_along_the_face": 0.0, "share_with_under_four_bonds": 0.0}, "largest_force_left_ev_angstrom": 0.071, "quench_ps": 14.4, "structure_from_learned_potential": {"lattice_angstrom": [[8.708, 4.354, 0.0], [-4.354, 8.708, 0.0], [0.0, 0.0, 32.876]], "sites_fractional": [["Si", 0.9679, 0.9929, 0.4007], ["Si", 0.3345, 0.1032, 0.4016], ["Si", 0.1941, 0.3981, 0.3964], ["Si", 0.4783, 0.4924, 0.3935], ["Si", 0.4093, 0.8021, 0.3939], ["Si", 0.6863, 0.8948, 0.3941], ["Si", 0.6146, 0.204, 0.3938], ["Si", 0.9011, 0.2989, 0.3957], ["Si", 0.7648, 0.5824, 0.4005], ["Si", 0.1286, 0.7128, 0.3981], ["C", 0.2508, 0.2437, 0.367], ["C", 0.3556, 0.9551, 0.3643], ["C", 0.4476, 0.648, 0.3622], ["C", 0.5486, 0.3495, 0.3622], ["C", 0.6511, 0.0491, 0.3621], ["C", 0.746, 0.7395, 0.366], ["C", 0.8452, 0.4515, 0.3656], ["C", 0.9479, 0.146, 0.365], ["C", 0.0516, 0.8546, 0.3668], ["C", 0.1484, 0.553, 0.3652], ["Si", 0.1008, 0.1954, 0.3324], ["Si", 0.2007, 0.905, 0.332], ["Si", 0.2972, 0.5999, 0.3301], ["Si", 0.3977, 0.2971, 0.3308], ["Si", 0.5008, 0.0016, 0.3299], ["Si", 0.5986, 0.6965, 0.3302], ["Si", 0.6984, 0.4007, 0.3302], ["Si", 0.801, 0.0991, 0.3301], ["Si", 0.901, 0.7966, 0.3326], ["Si", 0.9976, 0.5031, 0.3319], ["C", 0.15, 0.05, 0.298], ["C", 0.45, 0.15, 0.298], ["C", 0.35, 0.45, 0.298], ["C", 0.65, 0.55, 0.298], ["C", 0.55, 0.85, 0.298], ["C", 0.85, 0.95, 0.298], ["C", 0.75, 0.25, 0.298], ["C", 0.05, 0.35, 0.298], ["C", 0.95, 0.65, 0.298], ["C", 0.25, 0.75, 0.298], ["Si", 0.0, 0.0, 0.2649], ["Si", 0.3, 0.1, 0.2649], ["Si", 0.2, 0.4, 0.2649], ["Si", 0.5, 0.5, 0.2649], ["Si", 0.4, 0.8, 0.2649], ["Si", 0.7, 0.9, 0.2649], ["Si", 0.6, 0.2, 0.2649], ["Si", 0.9, 0.3, 0.2649], ["Si", 0.8, 0.6, 0.2649], ["Si", 0.1, 0.7, 0.2649], ["C", 0.25, 0.25, 0.2318], ["C", 0.35, 0.95, 0.2318], ["C", 0.45, 0.65, 0.2318], ["C", 0.55, 0.35, 0.2318], ["C", 0.65, 0.05, 0.2318], ["C", 0.75, 0.75, 0.2318], ["C", 0.85, 0.45, 0.2318], ["C", 0.95, 0.15, 0.2318], ["C", 0.05, 0.85, 0.2318], ["C", 0.15, 0.55, 0.2318], ["Si", 0.1, 0.2, 0.1987], ["Si", 0.2, 0.9, 0.1987], ["Si", 0.3, 0.6, 0.1987], ["Si", 0.4, 0.3, 0.1987], ["Si", 0.5, 1.0, 0.1987], ["Si", 0.6, 0.7, 0.1987], ["Si", 0.7, 0.4, 0.1987], ["Si", 0.8, 0.1, 0.1987], ["Si", 0.9, 0.8, 0.1987], ["Si", 1.0, 0.5, 0.1987], ["C", 0.15, 0.05, 0.1655], ["C", 0.45, 0.15, 0.1655], ["C", 0.35, 0.45, 0.1655], ["C", 0.65, 0.55, 0.1655], ["C", 0.55, 0.85, 0.1655], ["C", 0.85, 0.95, 0.1655], ["C", 0.75, 0.25, 0.1655], ["C", 0.05, 0.35, 0.1655], ["C", 0.95, 0.65, 0.1655], ["C", 0.25, 0.75, 0.1655], ["Si", 0.0, 0.0, 0.1324], ["Si", 0.3, 0.1, 0.1324], ["Si", 0.2, 0.4, 0.1324], ["Si", 0.5, 0.5, 0.1324], ["Si", 0.4, 0.8, 0.1324], ["Si", 0.7, 0.9, 0.1324], ["Si", 0.6, 0.2, 0.1324], ["Si", 0.9, 0.3, 0.1324], ["Si", 0.8, 0.6, 0.1324], ["Si", 0.1, 0.7, 0.1324], ["C", 0.25, 0.25, 0.0993], ["C", 0.35, 0.95, 0.0993], ["C", 0.45, 0.65, 0.0993], ["C", 0.55, 0.35, 0.0993], ["C", 0.65, 0.05, 0.0993], ["C", 0.75, 0.75, 0.0993], ["C", 0.85, 0.45, 0.0993], ["C", 0.95, 0.15, 0.0993], ["C", 0.05, 0.85, 0.0993], ["C", 0.15, 0.55, 0.0993], ["Si", 0.1014, 0.2003, 0.0668], ["Si", 0.2037, 0.9022, 0.065], ["Si", 0.3001, 0.6038, 0.0671], ["Si", 0.3976, 0.3046, 0.0678], ["Si", 0.4951, 0.0019, 0.0647], ["Si", 0.6024, 0.7027, 0.064], ["Si", 0.7024, 0.4013, 0.0671], ["Si", 0.7987, 0.0983, 0.0669], ["Si", 0.8959, 0.7983, 0.065], ["Si", 0.9988, 0.5, 0.0672], ["C", 0.1546, 0.0539, 0.0309], ["C", 0.4441, 0.1598, 0.0338], ["C", 0.3494, 0.4552, 0.0351], ["C", 0.6585, 0.5492, 0.0313], ["C", 0.544, 0.8537, 0.0277], ["C", 0.8439, 0.9496, 0.0313], ["C", 0.7506, 0.2499, 0.0355], ["C", 0.0496, 0.3505, 0.0351], ["C", 0.9484, 0.6457, 0.0325], ["C", 0.2524, 0.7505, 0.0319], ["Si", 0.0002, 0.9975, 0.0012], ["Si", 0.2937, 0.1407, 0.9985], ["Si", 0.1933, 0.4191, 0.0036], ["Si", 0.5031, 0.4935, 0.0032], ["Si", 0.3992, 0.7727, 0.9943], ["Si", 0.6864, 0.933, 0.9959], ["Si", 0.5963, 0.2161, 0.0039], ["Si", 0.9047, 0.2834, 0.0033], ["Si", 0.8177, 0.5679, 0.9965], ["Si", 0.0976, 0.7033, 0.0017], ["Si", 0.3079, 0.9631, 0.9229], ["Zn", 0.8787, 0.9541, 0.7421], ["O", 0.6996, 0.8661, 0.9514], ["Zn", 0.0187, 0.8324, 0.539], ["O", 0.0306, 0.5357, 0.5011], ["O", 0.8815, 0.4272, 0.8746], ["O", 0.0258, 0.0427, 0.4433], ["O", 0.6749, 0.2407, 0.9035], ["O", 0.6166, 0.4477, 0.8578], ["O", 0.4616, 0.9262, 0.7827], ["O", 0.2784, 0.6383, 0.5151], ["O", 0.284, 0.3415, 0.6832], ["O", 0.7167, 0.9603, 0.7026], ["O", 0.481, 0.1624, 0.42], ["O", 0.2934, 0.5677, 0.7237], ["O", 0.6657, 0.3556, 0.571], ["Si", 0.9369, 0.1581, 0.8193], ["O", 0.8212, 0.9363, 0.4192], ["O", 0.5543, 0.5395, 0.5237], ["O", 0.2198, 0.0123, 0.7911], ["Si", 0.7424, 0.0956, 0.6054], ["O", 0.5805, 0.0839, 0.5937], ["O", 0.7903, 0.797, 0.7691], ["Zn", 0.6823, 0.4911, 0.4865], ["Zn", 0.499, 0.1788, 0.8922], ["O", 0.0098, 0.3049, 0.672], ["O", 0.4535, 0.9437, 0.5355], ["O", 0.1548, 0.932, 0.5086], ["O", 0.8035, 0.9519, 0.622], ["O", 0.1439, 0.9804, 0.9124], ["Si", 0.1517, 0.5752, 0.539], ["O", 0.5975, 0.5143, 0.6763], ["Zn", 0.253, 0.3292, 0.818], ["O", 0.0348, 0.3043, 0.8222], ["O", 0.2412, 0.3206, 0.7603], ["Si", 0.0384, 0.9073, 0.8801], ["O", 0.1449, 0.5241, 0.8422], ["O", 0.6287, 0.6693, 0.8163], ["O", 0.1701, 0.1003, 0.6881], ["O", 0.1468, 0.5593, 0.9778], ["O", 0.4936, 0.3791, 0.736], ["Si", 0.7702, 0.7586, 0.9209], ["O", 0.8261, 0.5723, 0.4482], ["O", 0.9516, 0.1426, 0.978], ["O", 0.897, 0.568, 0.8076], ["O", 0.8303, 0.4744, 0.6412], ["Zn", 0.0064, 0.3323, 0.5025], ["O", 0.0455, 0.8486, 0.979], ["Si", 0.3022, 0.876, 0.7755], ["O", 0.809, 0.3361, 0.5029], ["Zn", 0.3938, 0.0579, 0.8246], ["O", 0.6121, 0.535, 0.4211], ["O", 0.2764, 0.0461, 0.4439], ["O", 0.4603, 0.6265, 0.9764], ["O", 0.2371, 0.2851, 0.9775], ["Zn", 0.1479, 0.8984, 0.6738], ["O", 0.2025, 0.2506, 0.6157], ["O", 0.2755, 0.7546, 0.4195], ["Si", 0.289, 0.3224, 0.5787], ["Zn", 0.5978, 0.863, 0.7402], ["Si", 0.7603, 0.6458, 0.7859], ["O", 0.649, 0.6926, 0.8935], ["O", 0.3959, 0.6245, 0.8617], ["Zn", 0.3314, 0.8155, 0.5217], ["O", 0.079, 0.6808, 0.5691], ["O", 0.778, 0.206, 0.6399], ["O", 0.8593, 0.4167, 0.9773], ["O", 0.3512, 0.0791, 0.9562], ["O", 0.3393, 0.4471, 0.4194], ["O", 0.986, 0.0327, 0.8501], ["O", 0.1382, 0.2043, 0.4968], ["O", 0.6213, 0.5981, 0.601], ["O", 0.954, 0.1074, 0.7726], ["Si", 0.5579, 0.4847, 0.5697], ["O", 0.7078, 0.5407, 0.7519], ["Si", 0.1647, 0.2474, 0.6636], ["O", 0.4927, 0.7415, 0.7102], ["O", 0.1397, 0.7797, 0.8657], ["Si", 0.8064, 0.8822, 0.6674], ["Si", 0.7253, 0.2496, 0.5373], ["O", 0.8244, 0.6462, 0.9532], ["Si", 0.2417, 0.6685, 0.844], ["O", 0.045, 0.3527, 0.4198], ["Si", 0.5676, 0.6079, 0.8579], ["Si", 0.3303, 0.4068, 0.7259], ["Si", 0.7021, 0.5825, 0.6435], ["Si", 0.8468, 0.3293, 0.665], ["O", 0.8218, 0.1419, 0.5629], ["O", 0.9584, 0.8926, 0.6884], ["O", 0.3381, 0.8279, 0.951], ["Zn", 0.1491, 0.1355, 0.7472], ["O", 0.64, 0.0834, 0.9781], ["O", 0.4104, 0.4326, 0.5883], ["O", 0.7553, 0.2531, 0.419], ["O", 0.0352, 0.7022, 0.4372], ["O", 0.7613, 0.3329, 0.708], ["O", 0.1725, 0.4149, 0.5543], ["Si", 0.9831, 0.4633, 0.8364], ["Si", 0.9454, 0.6534, 0.4754], ["O", 0.7605, 0.7257, 0.6598], ["O", 0.3599, 0.194, 0.5557], ["Si", 0.335, 0.7161, 0.7022], ["O", 0.788, 0.2255, 0.8315], ["O", 0.5469, 0.3532, 0.9782], ["Si", 0.7374, 0.3344, 0.8684], ["O", 0.409, 0.9893, 0.885], ["O", 0.2633, 0.7516, 0.6597], ["O", 0.5971, 0.1667, 0.5178], ["O", 0.2513, 0.8382, 0.7306], ["O", 0.548, 0.8473, 0.4195], ["Si", 0.1492, 0.0581, 0.4767], ["O", 0.8983, 0.8317, 0.8969], ["Si", 0.6376, 0.4411, 0.7186], ["O", 0.3847, 0.236, 0.8472], ["O", 0.8811, 0.7684, 0.5024], ["O", 0.2713, 0.7339, 0.8005], ["Si", 0.4914, 0.0913, 0.5506]]}, "structure_after_r2scan": {"lattice_angstrom": [[8.708, 4.354, 0.0], [-4.354, 8.708, 0.0], [0.0, 0.0, 32.876]], "sites_fractional": [["Si", 0.9697, 0.9935, 0.4007], ["Si", 0.3347, 0.1028, 0.4012], ["Si", 0.1952, 0.398, 0.3963], ["Si", 0.4798, 0.4927, 0.3938], ["Si", 0.4093, 0.8024, 0.3939], ["Si", 0.6876, 0.8949, 0.3942], ["Si", 0.6146, 0.204, 0.3937], ["Si", 0.9016, 0.2987, 0.3957], ["Si", 0.7664, 0.5816, 0.4008], ["Si", 0.1277, 0.7125, 0.398], ["C", 0.2513, 0.2437, 0.3669], ["C", 0.3557, 0.9549, 0.3641], ["C", 0.4481, 0.648, 0.3623], ["C", 0.5493, 0.3499, 0.3622], ["C", 0.6515, 0.049, 0.3621], ["C", 0.7466, 0.7391, 0.3662], ["C", 0.8461, 0.4514, 0.3656], ["C", 0.9486, 0.146, 0.365], ["C", 0.0516, 0.8544, 0.3668], ["C", 0.1487, 0.5531, 0.3652], ["Si", 0.101, 0.1957, 0.3325], ["Si", 0.2008, 0.9046, 0.3321], ["Si", 0.2976, 0.6001, 0.3304], ["Si", 0.3983, 0.2972, 0.331], ["Si", 0.5011, 0.0018, 0.33], ["Si", 0.5992, 0.6964, 0.3305], ["Si", 0.6989, 0.4009, 0.3304], ["Si", 0.8014, 0.099, 0.3304], ["Si", 0.9009, 0.7968, 0.3328], ["Si", 0.998, 0.503, 0.3321], ["C", 0.15, 0.05, 0.298], ["C", 0.45, 0.15, 0.298], ["C", 0.35, 0.45, 0.298], ["C", 0.65, 0.55, 0.298], ["C", 0.55, 0.85, 0.298], ["C", 0.85, 0.95, 0.298], ["C", 0.75, 0.25, 0.298], ["C", 0.05, 0.35, 0.298], ["C", 0.95, 0.65, 0.298], ["C", 0.25, 0.75, 0.298], ["Si", 0.0, 0.0, 0.2649], ["Si", 0.3, 0.1, 0.2649], ["Si", 0.2, 0.4, 0.2649], ["Si", 0.5, 0.5, 0.2649], ["Si", 0.4, 0.8, 0.2649], ["Si", 0.7, 0.9, 0.2649], ["Si", 0.6, 0.2, 0.2649], ["Si", 0.9, 0.3, 0.2649], ["Si", 0.8, 0.6, 0.2649], ["Si", 0.1, 0.7, 0.2649], ["C", 0.25, 0.25, 0.2318], ["C", 0.35, 0.95, 0.2318], ["C", 0.45, 0.65, 0.2318], ["C", 0.55, 0.35, 0.2318], ["C", 0.65, 0.05, 0.2318], ["C", 0.75, 0.75, 0.2318], ["C", 0.85, 0.45, 0.2318], ["C", 0.95, 0.15, 0.2318], ["C", 0.05, 0.85, 0.2318], ["C", 0.15, 0.55, 0.2318], ["Si", 0.1, 0.2, 0.1987], ["Si", 0.2, 0.9, 0.1987], ["Si", 0.3, 0.6, 0.1987], ["Si", 0.4, 0.3, 0.1987], ["Si", 0.5, 1.0, 0.1987], ["Si", 0.6, 0.7, 0.1987], ["Si", 0.7, 0.4, 0.1987], ["Si", 0.8, 0.1, 0.1987], ["Si", 0.9, 0.8, 0.1987], ["Si", 1.0, 0.5, 0.1987], ["C", 0.15, 0.05, 0.1655], ["C", 0.45, 0.15, 0.1655], ["C", 0.35, 0.45, 0.1655], ["C", 0.65, 0.55, 0.1655], ["C", 0.55, 0.85, 0.1655], ["C", 0.85, 0.95, 0.1655], ["C", 0.75, 0.25, 0.1655], ["C", 0.05, 0.35, 0.1655], ["C", 0.95, 0.65, 0.1655], ["C", 0.25, 0.75, 0.1655], ["Si", 0.0, 0.0, 0.1324], ["Si", 0.3, 0.1, 0.1324], ["Si", 0.2, 0.4, 0.1324], ["Si", 0.5, 0.5, 0.1324], ["Si", 0.4, 0.8, 0.1324], ["Si", 0.7, 0.9, 0.1324], ["Si", 0.6, 0.2, 0.1324], ["Si", 0.9, 0.3, 0.1324], ["Si", 0.8, 0.6, 0.1324], ["Si", 0.1, 0.7, 0.1324], ["C", 0.25, 0.25, 0.0993], ["C", 0.35, 0.95, 0.0993], ["C", 0.45, 0.65, 0.0993], ["C", 0.55, 0.35, 0.0993], ["C", 0.65, 0.05, 0.0993], ["C", 0.75, 0.75, 0.0993], ["C", 0.85, 0.45, 0.0993], ["C", 0.95, 0.15, 0.0993], ["C", 0.05, 0.85, 0.0993], ["C", 0.15, 0.55, 0.0993], ["Si", 0.1016, 0.2002, 0.0666], ["Si", 0.2037, 0.9017, 0.0649], ["Si", 0.3004, 0.6031, 0.0669], ["Si", 0.3976, 0.3038, 0.0676], ["Si", 0.4958, 0.0013, 0.0645], ["Si", 0.6025, 0.7017, 0.0639], ["Si", 0.7028, 0.4006, 0.0669], ["Si", 0.7986, 0.0977, 0.0667], ["Si", 0.8963, 0.7982, 0.0651], ["Si", 0.9989, 0.4996, 0.0672], ["C", 0.1548, 0.0535, 0.0311], ["C", 0.4441, 0.1587, 0.0339], ["C", 0.3495, 0.4541, 0.0352], ["C", 0.6586, 0.5483, 0.0315], ["C", 0.5455, 0.8522, 0.0277], ["C", 0.8442, 0.949, 0.0314], ["C", 0.7505, 0.2489, 0.0355], ["C", 0.0493, 0.3502, 0.0352], ["C", 0.9485, 0.6456, 0.0328], ["C", 0.2529, 0.75, 0.0321], ["Si", 0.0004, 0.9974, 0.0015], ["Si", 0.294, 0.1398, 0.9987], ["Si", 0.1934, 0.4178, 0.0038], ["Si", 0.5033, 0.4921, 0.0032], ["Si", 0.4007, 0.7717, 0.9949], ["Si", 0.6881, 0.9309, 0.9958], ["Si", 0.5962, 0.2143, 0.0041], ["Si", 0.9045, 0.2833, 0.0034], ["Si", 0.818, 0.5676, 0.9971], ["Si", 0.0979, 0.7025, 0.002], ["Si", 0.3147, 0.9612, 0.9233], ["Zn", 0.8958, 0.9449, 0.7425], ["O", 0.7078, 0.8675, 0.9509], ["Zn", 0.0236, 0.8283, 0.5386], ["O", 0.0368, 0.5317, 0.5011], ["O", 0.8971, 0.419, 0.8757], ["O", 0.0276, 0.0426, 0.4435], ["O", 0.6909, 0.233, 0.9045], ["O", 0.6314, 0.4406, 0.8594], ["O", 0.4764, 0.9198, 0.7847], ["O", 0.2836, 0.6366, 0.5136], ["O", 0.2926, 0.3395, 0.6847], ["O", 0.7311, 0.9509, 0.7037], ["O", 0.4808, 0.1626, 0.4195], ["O", 0.3008, 0.5646, 0.7254], ["O", 0.6753, 0.3518, 0.5715], ["Si", 0.95, 0.1505, 0.8193], ["O", 0.8227, 0.9369, 0.4189], ["O", 0.5606, 0.5347, 0.5243], ["O", 0.2356, 0.0096, 0.7922], ["Si", 0.7517, 0.0884, 0.6054], ["O", 0.5896, 0.0779, 0.5938], ["O", 0.8069, 0.7897, 0.7706], ["Zn", 0.6883, 0.4871, 0.4868], ["Zn", 0.5138, 0.1735, 0.8935], ["O", 0.0187, 0.2968, 0.673], ["O", 0.4574, 0.9421, 0.535], ["O", 0.1583, 0.9291, 0.5082], ["O", 0.8134, 0.9457, 0.6225], ["O", 0.1517, 0.9752, 0.9116], ["Si", 0.1595, 0.5721, 0.5385], ["O", 0.609, 0.5116, 0.6762], ["Zn", 0.2693, 0.3241, 0.8198], ["O", 0.0495, 0.2945, 0.8232], ["O", 0.255, 0.3173, 0.762], ["Si", 0.0476, 0.8986, 0.8799], ["O", 0.1588, 0.5158, 0.8424], ["O", 0.6422, 0.6571, 0.816], ["O", 0.1844, 0.0972, 0.6891], ["O", 0.1467, 0.558, 0.9784], ["O", 0.5046, 0.379, 0.7365], ["Si", 0.7772, 0.7569, 0.9211], ["O", 0.8292, 0.5681, 0.4485], ["O", 0.9518, 0.1424, 0.9785], ["O", 0.9103, 0.5565, 0.808], ["O", 0.8411, 0.467, 0.6413], ["Zn", 0.0122, 0.3291, 0.5028], ["O", 0.0467, 0.8486, 0.9797], ["Si", 0.3171, 0.872, 0.7769], ["O", 0.8153, 0.3317, 0.5032], ["Zn", 0.4068, 0.051, 0.8266], ["O", 0.6137, 0.5348, 0.4214], ["O", 0.2777, 0.0451, 0.4435], ["O", 0.4606, 0.6253, 0.9769], ["O", 0.237, 0.2839, 0.9779], ["Zn", 0.1645, 0.8967, 0.6751], ["O", 0.2127, 0.2507, 0.6168], ["O", 0.2748, 0.7554, 0.4189], ["Si", 0.2991, 0.3214, 0.5795], ["Zn", 0.6142, 0.8544, 0.7424], ["Si", 0.7759, 0.6368, 0.7863], ["O", 0.6582, 0.6896, 0.8933], ["O", 0.4088, 0.6156, 0.8617], ["Zn", 0.3356, 0.8135, 0.5213], ["O", 0.0877, 0.6775, 0.569], ["O", 0.788, 0.1994, 0.6397], ["O", 0.8583, 0.4166, 0.9778], ["O", 0.3513, 0.0793, 0.9562], ["O", 0.3404, 0.4468, 0.4191], ["O", 0.9958, 0.022, 0.8492], ["O", 0.1442, 0.202, 0.4972], ["O", 0.6347, 0.5949, 0.601], ["O", 0.9678, 0.1012, 0.7725], ["Si", 0.5681, 0.4814, 0.5704], ["O", 0.7243, 0.5361, 0.751], ["Si", 0.1752, 0.2444, 0.6646], ["O", 0.5038, 0.7337, 0.7139], ["O", 0.1489, 0.7693, 0.8666], ["Si", 0.8202, 0.876, 0.6678], ["Si", 0.7329, 0.2452, 0.5378], ["O", 0.8288, 0.6461, 0.954], ["Si", 0.2541, 0.6613, 0.8447], ["O", 0.0464, 0.352, 0.4195], ["Si", 0.5806, 0.6003, 0.8581], ["Si", 0.3409, 0.4045, 0.7272], ["Si", 0.7152, 0.5776, 0.6435], ["Si", 0.8562, 0.322, 0.6652], ["O", 0.8296, 0.136, 0.5629], ["O", 0.9733, 0.888, 0.6882], ["O", 0.3421, 0.827, 0.9515], ["Zn", 0.165, 0.133, 0.7484], ["O", 0.6383, 0.0807, 0.9785], ["O", 0.4211, 0.4305, 0.5896], ["O", 0.7553, 0.2532, 0.4186], ["O", 0.0357, 0.7003, 0.4375], ["O", 0.7684, 0.3256, 0.7077], ["O", 0.1841, 0.4132, 0.5543], ["Si", 0.9973, 0.4536, 0.837], ["Si", 0.9489, 0.6489, 0.4758], ["O", 0.7763, 0.719, 0.6603], ["O", 0.369, 0.1918, 0.5569], ["Si", 0.3467, 0.7118, 0.704], ["O", 0.8018, 0.2193, 0.832], ["O", 0.5471, 0.3516, 0.9785], ["Si", 0.7528, 0.3271, 0.8693], ["O", 0.4195, 0.9853, 0.8861], ["O", 0.2792, 0.7485, 0.6611], ["O", 0.604, 0.1639, 0.5183], ["O", 0.2634, 0.8355, 0.732], ["O", 0.5484, 0.8478, 0.4191], ["Si", 0.1522, 0.056, 0.4766], ["O", 0.9069, 0.825, 0.8967], ["Si", 0.649, 0.4379, 0.7185], ["O", 0.4009, 0.2308, 0.8486], ["O", 0.8837, 0.762, 0.5034], ["O", 0.2831, 0.7309, 0.8018], ["Si", 0.4989, 0.0879, 0.551]]}, "definitions": "The barrier for holes is the channel's valence edge less the insulator's, and that for electrons is the insulator's conduction edge less the channel's. By our own rule, the glass's valence edge passes over one filled level for every 20 anions, which in oxides usually puts it 0.2 to 0.7 eV under the highest, and with nitrogen can put it further. Its conduction edge passes over up to as many empty levels that are spread over fewer than ten atoms.", "run_times": ["r²SCAN and HSE06 on the channel's crystal in our DFT code (8 atoms): 9 s on 16 vCPUs (AMD EPYC).", "melt, quench and vibrations of the glass with PET-MAD, 6 runs (119 atoms): 2,493 to 3,565 s each on 4 vCPUs (AMD EPYC).", "r²SCAN relaxation of the glass in our DFT code, 6 runs (119 atoms): 314 to 859 s each on 16 vCPUs (AMD EPYC).", "levels of the glass in our DFT code, once with HSE06 and twice with dielectric-dependent PBE0, 6 runs (119 atoms): 268 to 503 s each on 16 vCPUs (AMD EPYC, Intel Xeon).", "melt and quench of the insulator on the channel with PET-MAD, 10 runs (247 atoms): 660 to 1,842 s each on 16 vCPUs (AMD EPYC, Intel Xeon).", "r²SCAN relaxation of the stack in our DFT code, 10 runs (247 atoms): 121 to 263 s each on 16 vCPUs (AMD EPYC, Intel Xeon)."]}